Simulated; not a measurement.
{"formula": "In5S5Cl", "space_group": "P2_1/m", "property": "spin–orbit splittings at the band edges", "method": {"name": "r²SCAN with spin–orbit coupling", "program": "dft", "known_error": "In our tests on 11 semiconductors with no atom heavier than tellurium, r²SCAN's split-off energies were typically 5% under the measured ones (in Carrier and Wei, arXiv:cond-mat/0403409), while its gaps are usually too narrow, and its spin splittings have had only one test against measurement (Sakano et al., arXiv:1205.3005)."}, "notes": ["The bands, and so the gap, were made self-consistent with spin–orbit coupling, with no atom moved.", "The crystal has an inversion, which with time reversal keeps every level twofold, so no band's spins are split.", "Coordinates of k are in the reciprocal axes of the conventional cell.", "The remaining notes are on the crystal's structure and ground state.", "The gap in r²SCAN is typically 20 to 30% too narrow, by our tests."], "structure": {"cell": {"a": 8.979, "b": 3.932, "c": 15.253, "beta": 93.8}, "sites": [["In", "2e", 0.0429, 0.25, 0.1445], ["In", "2e", 0.1365, 0.25, 0.5635], ["In", "2e", 0.3665, 0.25, 0.3428], ["In", "2e", 0.6569, 0.25, 0.9457], ["In", "2e", 0.7622, 0.25, 0.2089], ["S", "2e", 0.0344, 0.25, 0.4005], ["S", "2e", 0.1665, 0.25, 1.0008], ["S", "2e", 0.3175, 0.25, 0.6998], ["S", "2e", 0.5348, 0.25, 0.0991], ["S", "2e", 0.791, 0.25, 0.7977], ["Cl", "2e", 0.673, 0.25, 0.4925]], "relaxed_in": "r²SCAN", "starting_structure": "a measured one from the Crystallography Open Database"}, "values": {"r²SCAN_gap_without_the_coupling_eV": 1.53, "r²SCAN_gap_with_the_coupling_eV": 1.53, "valence_top_at": "near k = (0.15, 0, 0.13)", "conduction_bottom_at": "near k = (0.29, 0, −0.38)", "valence_spin_splitting_meV": 0, "valence_spin_splitting_coefficient_α_eV_Å": 0, "conduction_spin_splitting_meV": 0, "conduction_spin_splitting_coefficient_α_eV_Å": 0}, "ground_state": {"method": "r²SCAN", "program": "dft", "energy_above_hull_meV_per_atom": 7, "magnetic_order": "none"}, "notes_on_the_results": {"notes": ["Without the coupling, neither edge is a threefold level that lies clear of the other bands, so no split-off energy is given."]}, "run_times": {"this_property": ["r²SCAN+SOC single point with band energies (22 atoms, 20 k-points, with a search for the band edges over many further k-points): 38 s on 16 vCPUs (AMD EPYC)."]}}